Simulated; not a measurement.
{"formula": "Cs4Rb3AgF8", "space_group": "C2/m", "property": "orbital make-up of the electronic states", "method": {"name": "r²SCAN, with Löwdin's projections of the states", "program": "our DFT code", "known_error": "In our tests on 61 crystals, our DFT code and VASP agreed within 0.05 eV on a centre and 1 point on a share nine times in ten, but another choice of orbitals often changes a share by 10 to 60% of itself, and typically moves a centre by 0.1 eV, or by 0.3 for an early metal's d and 0.7 for a metal's p."}, "notes": ["Our DFT code projects the states on free atoms' orbitals, made orthogonal by Löwdin's method, and our own script averages over energy, so counts and shares are approximate.", "A shell's centre is the mean energy of the middle 80% of its filled states, over all its element's atoms, and its marks are the means around their 10% and 90% points. Its count includes its share of the bonds, so a formally empty shell has one too.", "What a shell has below the lowest energy that is counted, as in the 2s bands of N, O and F, is left out, so its count can be short.", "Energies are from the valence-band top, and states are counted down to −12 eV, or −17 for Cs 5p and Rb 4p. A shell may have gaps between its marks, so its centre is a mean and needn't be a level. Weight in a distant band can pull a mark far out, and the centre too.", "The shares of the highest filled and the lowest empty state are means over any states that are degenerate with them. Those within 0.3 eV can differ, since a flatter band nearby can outweigh that state.", "The empty d shell of Cs isn't projected on, so the other atoms' shares take in part of that weight.", "These states are calculated without spin–orbit coupling, which would split Cs 5p and Rb 4p.", "The remaining notes are on the crystal's structure and ground state.", "r²SCAN puts Cu's and Ag's filled d levels too high, so such a compound's gap is typically 1 to 2 eV too narrow, and can close."], "caution": "Some of these results are doubtful; see the notes after them.", "values": {"filled_shells": {"Cs 5p": {"electrons_per_atom": 5.9, "centre_eV": -6.81, "lower_mark_eV": -7.5, "upper_mark_eV": -5.9}, "Rb 4p": {"electrons_per_atom": 6.0, "centre_eV": -8.87, "lower_mark_eV": -9.1, "upper_mark_eV": -8.6}, "Ag 4d": {"electrons_per_atom": 10.0, "centre_eV": -0.97, "lower_mark_eV": -2.4, "upper_mark_eV": -0.2}, "F 2p": {"electrons_per_atom": 5.8, "centre_eV": -1.98, "lower_mark_eV": -2.6, "upper_mark_eV": -1.5}}, "shares_within_0.3_eV_of_the_valence_band_top_percent": {"Ag 4d": 69, "F 2p": 29, "the rest": 2}, "shares_within_0.3_eV_of_the_conduction_band_bottom_percent": {"F 2p": 7, "the rest": 92}, "shares_of_the_highest_filled_state_percent": {"Ag 4d": 68, "F 2p": 31, "the rest": 1}, "shares_of_the_lowest_empty_state_percent": {"F 2p": 5, "the rest": 94}}, "structure": {"cell": {"a": 14.088, "b": 8.043, "c": 8.063, "beta": 124.55}, "sites": [["Cs", "2a", 0, 0, 0], ["Cs", "2b", 0, 0.5, 0], ["Cs", "4f", 0.25, 0.25, 0.5], ["Rb", "2c", 0, 0, 0.5], ["Rb", "4e", 0.25, 0.25, 0], ["Ag", "2d", 0, 0.5, 0.5], ["F", "4i", 0.2471, 0, 0.2349], ["F", "4i", 0.2436, 0, 0.7561], ["F", "8j", 0.0056, 0.2714, 0.7231]], "relaxed_in": "r²SCAN", "starting_structure": "a calculated one from the Alexandria database"}, "ground_state": {"method": "r²SCAN", "program": "our DFT code", "energy_above_hull_meV_per_atom": 48, "magnetic_order": "none"}, "notes_on_the_results": {"notes": ["The highest energy at which Cs 5p holds most of the states is −6.12 eV, and the next band begins 3.20 eV above that. The highest energy at which Rb 4p holds most of the states is −8.57 eV, and the next band begins 0.75 eV above that.", "The rest of the states lies in shells that aren't named, such as most elements' outer s, or in no orbital, as between the atoms. At the conduction-band bottom it is so large that the named shells are a poor description. Most metals' empty p shells aren't projected on, so their neighbours' counts and shares take in part of that weight."]}, "run_times": {"this_property": ["Our DFT code, r²SCAN single point with density of states (16 atoms, 100 k-points, 900-point k-mesh for the density of states): 70 s on 16 vCPUs (Intel Xeon)."]}}